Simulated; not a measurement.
{"formula": "Cs2CaMnCl6", "space_group": "Fm-3m", "property": "band gap", "method": {"name": "HSE06, without phonons or spin–orbit coupling", "program": "dft"}, "notes": ["Whether the gap is direct is judged in the zone of the magnetic cell, which is twice as large as the crystal's primitive cell and folds its bands.", "Excitations within a partly filled d shell can absorb light far below this gap.", "The remaining notes are on the crystal's structure and ground state.", "r²SCAN+U+rVV10 can choose the wrong magnetic order, or give one to a crystal that really has none."], "structure": {"cell": {"a": 10.443}, "sites": [["Cs", "8c", 0.25, 0.25, 0.25], ["Ca", "4a", 0, 0, 0], ["Mn", "4b", 0.5, 0.5, 0.5], ["Cl", "24e", 0.2577, 0, 0]], "relaxed_in": "r²SCAN+U+rVV10 (U = 1.7 eV on Mn)", "starting_structure": "a calculated one from the Alexandria database"}, "values": {"band_gap_eV": 5.75, "gap_type": "direct", "least_direct_gap_eV": 5.75, "sizes_of_the_largest_moments_within_atomic_spheres_μB": {"Mn": 4.5}}, "ground_state": {"method": "r²SCAN+U+rVV10", "program": "dft", "energy_above_hull_meV_per_atom": 0, "band_gap_eV": 4.86, "magnetic_order": "antiferromagnetic"}, "notes_on_the_results": {"notes": ["The remaining notes are on the crystal's structure and ground state.", "The spins lie 7.4 Å or more apart and hardly couple, so they would be paramagnetic at all but the lowest temperatures."], "on_the_method": {"known_error": "We have no test on such salts of divalent manganese, and in our tests on ten ionic halides without moments, to which it gave 4 to 6 eV, HSE06 was 1.1 to 2.6 eV narrower than the measured band gap."}}, "run_times": {"this_property": ["HSE06 single point with band energies (20 atoms, 16 k-points, bands at 2 k-points, spin-polarised): 61 s on 16 vCPUs (Intel Xeon)."]}}